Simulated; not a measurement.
{"formula": "YMgRhSi2", "space_group": "C2/m", "property": "relaxed structure and formation energy", "method": {"name": "r²SCAN", "program": "dft", "known_error": "On alloys and other crystals with few anions or none in our tests, it missed measured formation enthalpies by 0.05 eV per atom and volumes by 1.5% on average. Its competing phases and elements may have used any of our builds. Put on one zero, their energies agreed within 0.13 meV per atom in nine of ten, but about one magnetic run in fifty ended in another state."}, "notes": ["A learned potential took the relaxation's first steps, and DFT finished it. No distortion of lower symmetry was looked for, except any that an order of spins or orbitals brings, so the crystal may be unstable against one.", "The hull is built from a list of measured and predicted phases of these elements, in the same method. Most of those were relaxed by a learned potential and then loosely by DFT, which in a few left the potential's cell as it was.", "In our tests the cohesive energies of 22 transition metals missed by 0.4 eV per atom on average, and a compound carries its elements' errors in proportion.", "The states at the Fermi level are averaged over about 0.1 eV.", "A label such as Si1 counts that element's sites, in the structure's order.", "The formation energy is relative to hcp Y (ferromagnetic in r²SCAN, unlike the real metal; the moments lower that metal by about 40 meV per Y atom), hcp Mg, fcc Rh and diamond Si.", "Our list of phases has no other structure of this formula, so none was compared."], "values": {"formation_energy_eV_per_atom": -0.742, "energy_above_hull_meV_per_atom": 107, "cohesive_energy_eV_per_atom": 4.86, "band_gap_eV": 0.0, "states_at_fermi_level_per_eV_per_atom": 0.41, "unenhanced_sommerfeld_coefficient_mJ_per_K2_per_mol_of_atoms": 0.98, "density_g_per_cm3": 4.91, "volume_Å3_per_atom": 18.41, "magnetic_order": "none", "dimensions_of_bonding": 3, "is_polar": false, "nearest_neighbours_Å": {"Rh–Si": 2.4, "Si–Si": 2.4, "Mg–Si": 2.79, "Y–Si": 2.86}, "neighbours": {"Y": "6 Si (2 at 2.86, 2 at 3.01 and 2 at 3.06 Å), 4 Rh (1 at 3.02, 1 at 3.06 and 2 at 3.10 Å), 4 Mg (2 at 3.45, 1 at 3.51 and 1 at 3.54 Å) and 1 Y at 3.60 Å [1 more Si at 3.45 Å]", "Mg": "6 Si (1 at 2.79, 4 at 2.87 and 1 at 3.26 Å), 1 Mg at 3.13 Å, 2 Rh at 3.19 Å and 4 Y (2 at 3.45, 1 at 3.51 and 1 at 3.54 Å)", "Rh": "4 Si (2 at 2.40, 1 at 2.44 and 1 at 2.46 Å), 4 Y (1 at 3.02, 1 at 3.06 and 2 at 3.10 Å), 2 Rh at 3.07 Å and 2 Mg at 3.19 Å", "Si1": "3 Rh (2 at 2.40 and 1 at 2.44 Å), 1 Si at 2.54 Å, 1 Mg at 2.79 Å and 4 Y (2 at 3.01 and 2 at 3.06 Å) [1 more Y at 3.45 Å]", "Si2": "1 Si at 2.40 Å, 1 Rh at 2.46 Å (Si–Si–Rh 118°), 2 Y at 2.86 Å and 5 Mg (4 at 2.87 and 1 at 3.26 Å)"}, "lowest_mixture_of_other_formulas": [{"formula": "YRh2Si2", "space_group": "I4/mmm", "share_of_atoms": 0.429, "formation_energy_eV_per_atom": -1.194, "structure_is_from": "the Materials Project"}, {"formula": "Mg2Si", "space_group": "Fm-3m", "share_of_atoms": 0.257, "formation_energy_eV_per_atom": -0.204, "structure_is_from": "the Materials Project"}, {"formula": "Y2RhSi3", "space_group": "P6_3/mmc", "share_of_atoms": 0.171, "formation_energy_eV_per_atom": -1.002, "structure_is_from": "the Materials Project"}, {"formula": "Y2MgSi2", "space_group": "P4/mbm", "share_of_atoms": 0.143, "formation_energy_eV_per_atom": -0.786, "structure_is_from": "the Materials Project"}], "energy_above_that_mixture_meV_per_atom": 107}, "structure": {"cell": {"a": 10.461, "b": 4.174, "c": 9.887, "beta": 121.48}, "sites": [["Y", "4i", 0.0186, 0, 0.1916], ["Mg", "4i", 0.1753, 0, 0.6072], ["Rh", "4i", 0.2734, 0, 0.1246], ["Si", "4i", 0.3584, 0, 0.9372], ["Si", "4i", 0.4914, 0, 0.6165]], "relaxed_in": "r²SCAN", "before_relaxation": {"source": "a calculated one from the Open Quantum Materials Database", "space_group": "C2/m", "cell": {"a": 10.499, "b": 4.191, "c": 9.902, "beta": 121.54}, "sites": [["Y", "4i", 0.0202, 0, 0.1927], ["Mg", "4i", 0.1764, 0, 0.609], ["Rh", "4i", 0.2743, 0, 0.1275], ["Si", "4i", 0.3598, 0, 0.9386], ["Si", "4i", 0.4882, 0, 0.6147]]}}, "notes_on_the_results": {"notes": ["No lower state came from starting with parallel or opposed spins."]}, "run_times": {"relaxation_and_ground_state": ["The learned potential PET-MAD, first guess at the structure, which DFT may not use (10 atoms): 8 s on 4 vCPUs (Intel Xeon).", "r²SCAN single point, 4 runs (10 atoms): from 15 s (200 k-points, light settings) to 23 s (240 k-points, light settings) on 4 vCPUs (Intel Xeon), summing to 82 s.", "r²SCAN single point, 9 runs: from 11 s (10 atoms, 200 k-points, spin-polarised, light settings) to 36 s (20 atoms, 100 k-points, spin-polarised, light settings) on 16 vCPUs, summing to 2.8 min.", "r²SCAN relaxation (10 atoms, 225 k-points, 6 steps): 8 s on 16 vCPUs (AMD EPYC).", "r²SCAN single point with band energies (10 atoms, 288 k-points, bands at 377 k-points): 14 s on 16 vCPUs (Intel Xeon).", "Together these used 57 vCPU-minutes."]}}